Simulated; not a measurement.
{"film": "amorphous InGaZnO₄", "defect": "an oxygen vacancy", "method": "Plane-wave PAW DFT in VASP 6.6.1, with the potentials In_d, Ga_d_GW, Zn, O and H, at 450 eV, in a periodic amorphous cell of about 72 metal atoms, made self-consistent at the one k-point (¼, ¼, ¼). Each run begins with a rough one in PBEsol, which in a charged cell gives a BRMIX warning, as it starts from neutral atoms. Every run is a single point at a structure that r²SCAN relaxed in our DFT code, in a cell that a learned potential had quenched. A defect's structure is a minimum from a search about one site. It needn't be the lowest there, nor its charge the stable one. The cell has one defect for about 100 O, and a uniform background cancels any charge. Its O are matched to the perfect film's by the least movement, which also names any vacant site, and a distance from the defect is from the nearest of that site and its H. r²SCAN and LAK are meta-GGAs, and HSE06 is a screened hybrid. A quadrupole coupling, as NMR sees it, is C_Q = eQV_zz/h, where V_zz is the largest principal value in size of the electric field gradient at the nucleus, with the atoms at rest and no spin. η is that tensor's asymmetry, from 0 to 1, and near 1 the sign of C_Q means little. Q is 2.85783 for ²H, −25.58 for ¹⁷O, 772 for ¹¹⁵In, 107 for ⁷¹Ga and 122 for ⁶⁷Zn, in mb (Pyykkö, Mol. Phys. 116, 1328, 2018), the last good to 8%. The cores are frozen, so their polarisation is left out. The atoms described are any H, any hydroxyl's O, the nearest metal to any H on metal and, where electrons are trapped, the nearby metal or pair of metals whose spheres gain most s electrons in r²SCAN. Beside an H, those must also match the metals that hold the electrons in our DFT code. If that leaves no O or no metal, the most changed one is added, which is that within 4 Å whose 1s level the defect moves most, up or down. In, Ga and Zn count as bonded to O within 2.65, 2.35 and 2.5 Å, and to H within 2.45, 2.2 and 2.25, and H to O within 1.3.", "film's_making": "The film is modelled by 8 cubic, periodic and stoichiometric cells of 168 atoms, with no surface and no hydrogen of their own. A learned potential cooled each from a melt, at 10 K/ps from 1,900 to 700 K, at no pressure. r²SCAN relaxed the cells to zero pressure, though a cube keeps a shear stress of about 1 GPa, and aged them: it put a vacancy (neutral, and +2) or a proton at each O, or a hydride beside each metal atom, relaxed, undid that and relaxed again, and kept any form that was over 0.04 eV lower with no O–O or metal–metal bond. A wider search can still find lower ones. A sputtered or ALD film isn't made so, and its structure may differ.", "known_errors": "Against PySCF's r²SCAN with all electrons in 11 small molecules, the gradients at In, Ga and Zn were on average 10 to 12% too small with the usual potentials, and 2 to 4% with semicore ones, which free the next s and p shells. With either they were about 4% too small at O, and 3% too large at H. In four cells of amorphous InGaZnO₄, semicore potentials raised In's by 10%, Ga's by 9% and Zn's by 4%. No value here is corrected for that. In five defects' cells with the usual potentials, a cutoff of 600 eV or four k-points moved an element's in r²SCAN by under 1% on average. No larger cell was tried, and no second code has repeated a film.", "lab_check": "Against seven measured couplings of Zn, Ga and O in crystalline oxides and hydroxides, r²SCAN's median miss was 20%, which misses our bar of 15%, LAK's 20% and HSE06's 18%. r²SCAN's were 20 to 26% too small at three Ga, 43% at the one Zn, and up to 17% too large at three O. With semicore potentials, which we tried afterwards, its median miss was 18%. We found none at In or H, or in a film.", "series": "Quadrupole couplings: oxygen vacancies in amorphous InGaZnO₄", "cell": {"name": "cell 6, site 92, from a later search", "atoms_with_no_defect": "In24 Ga24 Zn24 O96", "side_Å": 12.75, "film's_density_g/cm³": 5.84}, "charge": "+2", "metals_about_the_vacant_site_in_the_perfect_film": "InGaZn2", "atoms_within_4_Å_of_the_defect_or_described_below,_by_their_numbers_in_this_cell,_xyz_in_Å": "the vacant site: 0.00 0.00 0.00; Zn 53: 0.63 1.03 -1.87; O 90: -0.56 -2.32 0.12; Zn 64: -0.49 1.93 1.38; Ga 31: 1.12 -2.02 0.94; O 114: -2.17 0.91 0.84; In 6: -2.32 -1.10 0.08; O 102: 0.84 -0.80 2.30; O 109: 0.42 2.48 -0.58; O 135: 0.45 -0.83 -2.44; O 100: 1.56 1.76 1.73; O 161: -2.51 -0.94 -1.93; O 103: 2.78 -1.77 0.23; Ga 30: 2.02 2.83 0.32; Ga 38: -1.15 -1.57 -2.97; Ga 42: 2.23 0.38 2.79; O 140: 2.60 0.57 -2.42; O 120: -0.75 1.84 -3.14; Zn 50: 3.56 -0.68 -1.29; O 89: -2.96 -1.56 1.99; Zn 60: -0.06 -3.71 -1.27; O 153: -1.16 1.32 3.55", "about_this_form": ["A wider search in r²SCAN has since found a lower form at this site and charge."], "nuclei": [{"nucleus": "¹⁷O of atom 109", "is": "the most changed O within 4 Å", "neighbours_(and_how_many_O_each_metal_has)": "Ga at 1.87 Å (4 O), Zn at 1.95 Å (4 O), Zn at 2.24 Å (5 O), In at 2.26 Å (6 O)", "from_the_defect_Å": 2.58, "in_the_perfect_film": "Ga at 1.85 Å (4 O), Zn at 2.07 Å (5 O), Zn at 2.12 Å (5 O), In at 2.18 Å (6 O)", "moved_from_there_Å": 0.18, "in_the_perfect_film_in_r²SCAN": {"C_Q_MHz": -2.56, "η": 0.36}, "C_Q_MHz": {"r²SCAN": -1.69, "LAK": -1.58, "HSE06": -1.75}, "η": {"r²SCAN": 0.66, "LAK": 0.74, "HSE06": 0.6}}, {"nucleus": "⁶⁷Zn of atom 53", "is": "the most changed metal within 4 Å", "neighbours": "O at 1.95, 1.96, 2.04 and 2.10 Å; nearest metal Zn at 2.89 Å", "from_the_defect_Å": 2.23, "in_the_perfect_film": "O at 1.97, 2.01, 2.07, 2.07 and 2.24 Å; nearest metal Zn at 2.93 Å", "moved_from_there_Å": 0.28, "in_the_perfect_film_in_r²SCAN": {"C_Q_MHz": 22.9, "η": 0.3}, "C_Q_MHz": {"r²SCAN": 29.2, "LAK": 29.7, "HSE06": 29.7}, "η": {"r²SCAN": 0.78, "LAK": 0.77, "HSE06": 0.83}}], "other_atoms_within_4_Å": {"columns": "the atom (and its neighbours), its distance from the defect in Å, C_Q in MHz in the perfect film in r²SCAN, the same here in r²SCAN, LAK and HSE06, and η here in r²SCAN", "rows": ["O 90 (In2GaZn) 2.39 -2.22 -3.26 -3.10 -3.38 0.83", "Zn 64 (5 O) 2.42 15.6 11.8 12.2 12.3 0.92", "Ga 31 (4 O) 2.49 17.6 -16.8 -16.9 -17.6 0.97", "O 114 (In2GaZn) 2.50 -2.81 3.55 3.34 3.72 0.58", "In 6 (4 O, was 5 O) 2.57 -179 -357 -353 -379 0.74", "O 102 (Ga2Zn) 2.58 5.37 3.88 3.64 4.02 0.59", "O 135 (Ga2Zn, was Ga2Zn2) 2.62 -2.81 3.43 3.24 3.53 0.28", "O 100 (Ga2Zn) 2.92 5.63 5.73 5.34 5.93 0.55", "O 161 (InGaZn) 3.30 5.52 5.11 4.73 5.35 0.91", "O 103 (Ga2Zn2) 3.30 -4.25 -4.50 -4.28 -4.68 0.80", "Ga 30 (4 O) 3.49 -13.6 -16.2 -16.1 -16.9 0.25", "Ga 38 (4 O) 3.54 9.5 -6.2 -6.2 -6.4 0.56", "Ga 42 (4 O) 3.59 15.8 16.6 16.6 17.1 0.42", "O 140 (InGaZn2) 3.60 -0.96 -0.79 -0.63 -0.96 0.98", "O 120 (InZn3) 3.72 2.99 3.46 3.25 3.58 0.32", "Zn 50 (4 O) 3.84 -21.5 -21.0 -21.2 -22.0 0.72", "O 89 (In3) 3.89 5.23 4.27 3.95 4.51 0.77", "Zn 60 (4 O) 3.92 20.4 -19.0 -19.4 -20.2 0.70", "O 153 (In2Zn2, was In2Zn) 3.96 -4.02 -3.45 -3.28 -3.66 0.46"]}, "run_times": ["r²SCAN ground state, with core levels and field gradients, in VASP, 2 runs (167 to 168 atoms): 497 to 613 s each on 16 vCPUs (AMD EPYC, Intel Xeon).", "LAK ground state, with core levels and field gradients, in VASP (167 atoms): 636 s on 16 vCPUs (Intel Xeon).", "HSE06 ground state, with core levels and field gradients, in VASP (167 atoms): 3,579 s on 16 vCPUs (Intel Xeon)."]}